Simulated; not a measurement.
{"formula": "MoO(PO4)", "space_group": "P4/n", "property": "refractive index and optical absorption", "method": {"name": "r²SCAN+U+rVV10 by independent particles, moved to HSE06's gap, without excitons, local fields, phonons or spin–orbit coupling", "program": "dft", "known_error": "We have no test on magnets, and in our tests on 54 other crystals with direct gaps over 1.2 eV, it missed the refractive index measured below the gap by 3% on average."}, "notes": ["In a magnet one shift for all transitions is crude, and those within an ion's own shell, which colour many such crystals, are missing.", "The onsets share the error of HSE06's gap. In our one test on a magnet of a 4d or 5d metal HSE06's gap was about 2 eV wider than the measured one, and in 44 magnetic insulators of 3d metals it missed by 0.7 eV on average.", "Coordinates of k are in the reciprocal axes of the conventional cell.", "The remaining notes are on the crystal's structure and ground state.", "r²SCAN+U+rVV10 can choose the wrong magnetic order, or give one to a crystal that really has none.", "A U can give moments to a compound with one d electron that really has none, as it does the metal SrVO₃, and VO₂, whose ions really pair."], "caution": "Some of these results are doubtful; see the notes after them.", "structure": {"origin_choice": 2, "cell": {"a": 6.181, "c": 4.16}, "sites": [["Mo", "2c", 0.25, 0.25, 0.3081], ["P", "2a", 0.25, 0.75, 0], ["O", "2c", 0.25, 0.25, 0.713], ["O", "8g", 0.0578, 0.6863, 0.7879]], "relaxed_in": "r²SCAN+U+rVV10 (U = 2.7 eV on Mo)", "starting_structure": "a calculated one from the Materials Project"}, "values": {"refractive_index_at_long_wavelengths": 2.05, "electronic_permittivity": 4.19, "refractive_index_at_589_nm": 2.12, "refractive_index_at_589_nm_by_polarisation": {"across c": 2.08, "along c": 2.2}, "birefringence_at_long_wavelengths": 0.127, "birefringence_at_589_nm": 0.118, "abbe_number": 14, "onset_of_direct_absorption_at_1_per_μm_eV": 2.78, "onset_above_band_gap_eV": 0.19, "onset_of_direct_absorption_at_10_per_μm_eV": 4.74, "direct_absorption_at_589_nm_per_μm": 0, "efficiency_of_an_ideal_solar_cell_0.5_μm_thick_by_direct_absorption_percent": 6.6}, "ground_state": {"method": "r²SCAN+U+rVV10", "program": "dft", "energy_above_hull_meV_per_atom": 0, "magnetic_order": "ferromagnetic", "kind_of_order_is_decided_in_this_method": false}, "notes_on_the_results": {"notes": ["Every transition is moved up by 0.52 eV, which makes the least direct gap 2.76 eV, as in HSE06. The band gap in HSE06 is 2.59 eV, and without phonons nothing is absorbed between the two.", "The transition across r²SCAN+U+rVV10's least direct gap, at a point near k = (0.43, 0.06, 0), is weak: its Kane energy 2|p|²/m is 0.12 eV, as a mean over polarisations (0.19 across c and 0.00 along c). That is summed over the 2 transitions within about 0.03 eV of the lowest. The first transition at that point whose mean Kane energy is 1 eV or more lies 2.14 eV higher.", "Some polarisation reaches 1 per μm at 2.77 eV, and at 2.96 eV all of them do, a spread of 0.19 eV. By axis, it is first reached at 2.77 eV across c and 2.96 eV along c.", "Up to 10 eV, the mean ε₂, smoothed, has peaks of 0.66 at 3.2 eV, 5.6 at 5.4 eV and 4.0 at 8.6 eV.", "Sunlight (AM1.5G) offers 5.1 mA/cm² above the band gap of 2.59 eV, of which a film 500 nm thick on a mirror, with no reflection at its front, absorbs 3.1. With only the radiative loss of a perfect absorber with that gap, a film's efficiency would be 6.6%.", "HSE06 can hold up moments and open a false gap in a compound of a 4d or 5d metal that is really a metal, as many ruthenates and molybdates are.", "The remaining notes are on the crystal's structure and ground state.", "One compound that might be among its lowest competing phases, Mo₂O(PO₄)(P₂O₇) (from the Materials Project, space group Pbcm, with 68 atoms in its primitive cell), went uncalculated, so the energy above the hull may be too low.", "The magnetic order is undecided, since the lowest states are too close to rank with confidence.", "The gap depends on the order: in r²SCAN+U+rVV10 and on the same k-points, another state, with opposed spins and no net moment, has a gap that is 0.25 eV wider.", "The gap in r²SCAN+U+rVV10 may be too narrow, but a U on Mo or W can also open a gap in a crystal that is really a metal."]}, "run_times": {"this_property": ["HSE06 single point with band energies (14 atoms, 54 k-points, bands at 4 k-points, spin-polarised): 57 s on 16 vCPUs (AMD EPYC).", "r²SCAN+U+rVV10 single point with independent-particle optics, 2 runs (14 atoms, 512 k-points, spin-polarised): 18 s (1 k-point for the optics, 30 empty bands) and 3.3 min (48 empty bands) on 16 vCPUs (AMD EPYC).", "Together these used 73 vCPU-minutes."]}}